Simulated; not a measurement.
{"formula": "Cs2CuF6", "space_group": "I4/mmm", "property": "refractive index and optical absorption", "method": {"name": "r²SCAN by independent particles, moved to HSE06's gap, without excitons, local fields, phonons or spin–orbit coupling", "program": "dft", "known_error": "We have no test on magnets, and in our tests on 54 other crystals with direct gaps over 1.2 eV, it missed the refractive index measured below the gap by 3% on average."}, "notes": ["HSE06 can hold up moments and open a false gap in a compound of more than divalent copper that is really a metal.", "The onsets share the error of HSE06's gap. In our tests on 44 magnetic insulators of 3d metals, HSE06 missed the measured gap, mostly an edge of absorption, by 0.7 eV on average, and was usually too wide.", "Coordinates of k are in the reciprocal axes of the conventional cell.", "The remaining notes are on the crystal's structure and ground state.", "r²SCAN can choose the wrong magnetic order, or give one to a crystal that really has none."], "caution": "Some of these results are doubtful; see the notes after them.", "values": {"refractive_index_at_long_wavelengths": 1.64, "electronic_permittivity": 2.7, "refractive_index_at_589_nm": 1.81, "refractive_index_at_589_nm_by_polarisation": {"across c": 1.77, "along c": 1.88}, "birefringence_at_long_wavelengths": 0.022, "birefringence_at_589_nm": 0.114, "abbe_number": null, "onset_of_direct_absorption_at_1_per_μm_eV": 2.07, "onset_above_band_gap_eV": 0.09, "onset_of_direct_absorption_at_10_per_μm_eV": 3.56, "direct_absorption_at_589_nm_per_μm": 1.6, "efficiency_of_an_ideal_solar_cell_0.5_μm_thick_by_direct_absorption_percent": 8.1}, "structure": {"cell": {"a": 6.425, "c": 8.615}, "sites": [["Cs", "4d", 0, 0.5, 0.25], ["Cu", "2a", 0, 0, 0], ["F", "4e", 0, 0, 0.2038], ["F", "8h", 0.2047, 0.2047, 0]], "relaxed_in": "r²SCAN", "starting_structure": "a measured one from the Crystallography Open Database"}, "ground_state": {"method": "r²SCAN", "program": "dft", "energy_above_hull_meV_per_atom": 0, "magnetic_order": "ferromagnetic", "kind_of_order_is_decided_in_this_method": false}, "notes_on_the_results": {"notes": ["Every transition is moved up by 1.67 eV, which makes the least direct gap 1.98 eV, as in HSE06. That is also its band gap.", "The transition across r²SCAN's least direct gap, at the zone-boundary point k = (0, 0, 1), is forbidden or nearly so: its Kane energy 2|p|²/m is under 0.01 eV. No transition at that point up to 3.0 eV higher has a mean Kane energy of 1 eV.", "The polarisations' onsets lie close together: their spread, from where one reaches 1 per μm to where all do, is 0.06 eV.", "Up to 9 eV, the mean ε₂, smoothed, has 5 peaks, of which the lowest in energy and the most prominent are 0.40 at 2.2 eV, 2.1 at 4.3 eV, 4.5 at 5.6 eV and 4.6 at 6.2 eV.", "Light of 589 nm lies above the direct gap, so the index there is the real part of a complex one, which we haven't tested and which can change fast with the wavelength. The mean index doesn't rise from 656 nm to 486, where it is 1.72 and 1.71, so it has no Abbe number.", "Sunlight (AM1.5G) offers 15.0 mA/cm² above the band gap of 1.98 eV, of which a film 500 nm thick on a mirror, with no reflection at its front, absorbs 5.3. With only the radiative loss of a perfect absorber with that gap, a film's efficiency would be 8.1%. That is as uncertain as the absorption near the edge.", "The shift exceeds the gap that it corrects, so the strength of the absorption near the edge is uncertain. Where that absorption is strong, the index is uncertain too, even at long wavelengths. In a magnet one shift for all transitions is crude, and those within an ion's own shell, which colour many such crystals, are missing.", "The remaining notes are on the crystal's structure and ground state.", "The crystal's relaxation began in space group Fm-3m with 9 atoms in the primitive cell, and didn't keep that symmetry.", "Learned potentials relaxed some other structures of this formula and put them higher, and DFT didn't calculate them, so one may still be lower.", "The magnetic order is undecided, since the lowest states are too close to rank with confidence.", "Without a U, the gap in r²SCAN of a compound with moments on an open d shell can be several times too narrow."]}, "run_times": {"this_property": ["HSE06 single point with band energies (9 atoms, 75 k-points, bands at 4 k-points, spin-polarised): 37 s on 16 vCPUs (AMD EPYC).", "r²SCAN single point with independent-particle optics, 2 runs (9 atoms, 192 k-points, spin-polarised): 22 s (1 k-point for the optics, 12 empty bands) and 4.6 min (35 empty bands) on 4 vCPUs (AMD EPYC).", "Together these used 30 vCPU-minutes."]}}